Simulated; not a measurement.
{"formula": "Pm2O3", "space_group": "P-3m1", "property": "Seebeck coefficient against doping and temperature", "of": {"carriers": "electrons"}, "method": {"name": "Boltzmann equation at a constant relaxation time, on HSE06's bands without spin–orbit coupling, as our own script fitted them to its levels and r²SCAN's", "program": "Our DFT code and BoltzTraP2 26.3.1", "known_error": "In our only tests with gaps over 1 eV in r²SCAN, on three oxides and TiCoSb, whose gaps reach 2.2 eV, it fell short of all 14 measured coefficients, typically by a third. Those tests were with spin–orbit coupling."}, "notes": ["BoltzTraP2 interpolated the bands from 148 k-points that symmetry leaves distinct, and misses further points near the edges by about 2 meV.", "Each mass is that of one parabolic band with as many electrons and the same conductivity or Seebeck coefficient.", "The values without an axis are for grains of all orientations side by side.", "While one sign of carrier conducts, the coefficient depends on how the relaxation time changes with energy, and not on its length. The second set of values has scattering in proportion to the density of states, which in doped crystals missed measurements by more, nearly always falling short, and sometimes had the wrong sign.", "Doping only moves the Fermi level in the static crystal's bands, which is crude at 10²¹ per cm³. Phonon drag and polarons are left out, and whether the crystal can be so doped or so heated isn't calculated.", "The remaining notes are on the crystal's structure and ground state.", "A real form can lie above another if it is made at high pressure or temperature. DFT can also misrank two forms, as r²SCAN puts rutile above anatase, and hcp Co above bcc.", "Pm is calculated as trivalent, with its 4f electrons held in the core, so their moment and levels are left out. Its PAW file is pslibrary's, regenerated with an added f projector that was set by agreement with VASP.", "The gap in r²SCAN is usually too narrow, but the 4f levels that are left out, above all Pr's and Tb's, can really lie inside a wide gap, and make the real one narrower still."], "caution": "Some of these results are doubtful; see the notes after them.", "values": {"net_doping_per_cm3": [1e+18, 1e+19, 1e+20, 1e+21], "seebeck_coefficient_microvolt_per_K": {"300 K": [-518, -322, -142, -51], "600 K": [-617, -420, -231, -108], "900 K": [-695, -497, -305, -155]}, "seebeck_coefficient_with_scattering_by_density_of_states_microvolt_per_K": {"300 K": [-467, -272, -100, 17], "600 K": [-552, -354, -164, -12], "900 K": [-607, -409, -215, -53]}, "seebeck_coefficient_by_axis_microvolt_per_K": {"a": {"300 K": [-516, -320, -138, -32], "600 K": [-604, -406, -215, -69], "900 K": [-662, -464, -270, -107]}, "c": {"300 K": [-524, -328, -149, -81], "600 K": [-646, -449, -264, -154], "900 K": [-746, -549, -358, -202]}}, "conductivity_over_relaxation_time_1e18_per_ohm_m_s": {"300 K": [0.035, 0.35, 3.4, 25], "600 K": [0.032, 0.31, 3.0, 23], "900 K": [0.027, 0.27, 2.6, 21]}, "conductivity_over_relaxation_time_by_axis_1e18_per_ohm_m_s": {"a": {"300 K": [0.038, 0.38, 3.6, 22], "600 K": [0.032, 0.32, 3.1, 19], "900 K": [0.025, 0.24, 2.3, 16]}, "c": {"300 K": [0.03, 0.3, 3.0, 30], "600 K": [0.03, 0.3, 3.0, 31], "900 K": [0.031, 0.31, 3.1, 32]}}, "fermi_level_above_the_conduction_band_bottom_eV": {"300 K": [-0.09, -0.03, 0.05, 0.24], "600 K": [-0.24, -0.12, 0.01, 0.21], "900 K": [-0.42, -0.25, -0.06, 0.17]}, "conductivity_mass_in_electron_masses": {"300 K": [0.8, 0.8, 0.82, 1.1], "600 K": [0.89, 0.9, 0.93, 1.2], "900 K": [1.1, 1.1, 1.1, 1.3]}, "seebeck_mass_in_electron_masses": {"300 K": [1.2, 1.2, 1.2, 1.7], "600 K": [1.3, 1.3, 1.3, 2.0], "900 K": [1.6, 1.6, 1.6, 2.1]}, "highest_power_factor_over_relaxation_time_1e10_W_per_m_K2_s": {"300 K": 6.9, "600 K": 27, "900 K": 51}, "doping_at_that_power_factor_per_cm3": {"300 K": 1e+20, "600 K": 1e+21, "900 K": 1e+21}, "seebeck_coefficient_at_that_power_factor_microvolt_per_K": {"300 K": -139, "600 K": -108, "900 K": -155}, "gap_of_these_bands_eV": 5.34}, "structure": {"cell": {"a": 3.812, "c": 5.983}, "sites": [["Pm", "2d", "1/3", "2/3", 0.2481], ["O", "1a", 0, 0, 0], ["O", "2d", "1/3", "2/3", 0.6455]], "relaxed_in": "r²SCAN", "starting_structure": "a calculated one from the Materials Project"}, "ground_state": {"method": "r²SCAN", "program": "our DFT code", "energy_above_hull_meV_per_atom": 11, "magnetic_order_without_4f_moments": "none"}, "notes_on_the_results": {"notes": ["The bands are r²SCAN's, corrected by a fit to HSE06's own levels at 65 k-points. Near the edges the fit misses a point that is left out of it by about 4 meV, on average.", "The bands have a gap of 5.34 eV, against a gap of 4.33 eV in r²SCAN. The 4f electrons of Pm are held in the core. That leaves out their moments, which would scatter the carriers, and their levels, which may lie in the gap and trap them.", "Within 0.3 eV of their bottom, the conduction bands have minima at K (2 valleys) and at M (3 valleys, 0.27 eV higher). Valleys with a barrier of under 15 meV between them count as one.", "These bands leave out spin–orbit coupling, which our DFT code can't give with the PAW files that we made to hold 4f in the core. It would change the coefficient wherever it splits or moves a band's edge. In VASP's r²SCAN, the bands have a gap of 4.32 eV with it, and a gap of 4.33 eV without.", "The highest power factor is sought among the dopings of 10¹⁷ to 10²¹ per cm³ that give the coefficient the carriers' own sign, and leave the Fermi level within 0.5 eV of the gap. At 600 and 900 K it is still rising at one of those limits.", "The remaining notes are on the crystal's structure and ground state.", "The crystal lies 11 meV per atom above another structure of this formula, one from the Materials Project in space group Ia-3."]}, "run_times": {"this_property": ["Our DFT code, r²SCAN single point with band energies, 4 runs (5 atoms, 144 k-points): from 6 s (bands at 17 k-points) to 8 s (bands at 97 k-points) on 4 vCPUs (Intel Xeon), summing to 27 s.", "Gaussian-process model of a hybrid's correction to the bands, 3 runs: 2 s each on 4 vCPUs (AMD EPYC), summing to 6 s.", "Our DFT code, HSE06 single point with band energies, 2 runs (5 atoms, 100 k-points, light settings): 40 s (bands at 20 k-points) and 77 s (bands at 28 k-points) on 16 vCPUs.", "BoltzTraP2, band interpolation and Boltzmann transport (5 atoms, 7 bands, 148 irreducible k-points): 8 s on 4 vCPUs (AMD EPYC).", "BoltzTraP2, band interpolation and search for valleys (5 atoms, 7 bands, 148 irreducible k-points): 4 s on 4 vCPUs (AMD EPYC).", "Together these used 34 vCPU-minutes."]}}